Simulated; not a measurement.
{"formula": "Ca2NiCuP2", "space_group": "P-6m2", "property": "plasma frequency and Fermi velocity", "method": {"name": "r²SCAN", "program": "The DFT code and BoltzTraP2 26.3.1", "known_error": "In our tests on 28 metals, its plasma frequencies missed the measured ones by 13% in the median and were mostly too high, most of all in the magnets Fe and FeSn, at 1.7 and 2.6 times the measured."}, "notes": ["BoltzTraP2 interpolated the bands from 366 irreducible k-points. The sums over the Fermi surface are at 300 K, without spin–orbit coupling. The plasma frequency is Drude's, unscreened. All electrons are taken to have one mean free path λ, which isn't calculated. Correlations that make electrons heavier are left out."], "structure": {"cell": {"a": 3.899, "c": 8.222}, "sites": [["Ca", "2g", 0, 0, 0.2439], ["Ni", "1c", "1/3", "2/3", 0], ["Cu", "1f", "2/3", "1/3", 0.5], ["P", "1d", "1/3", "2/3", 0.5], ["P", "1e", "2/3", "1/3", 0]], "relaxed_in": "r²SCAN", "starting_structure": "a calculated one from the Open Quantum Materials Database"}, "values": {"plasma_frequency_eV": 3.73, "rms_fermi_velocity_1e5_m_per_s": 5.92, "resistivity_times_mean_free_path_1e-16_ohm_m2": 22.9, "lowest_plasma_frequency_eV": 0.49, "highest_plasma_frequency_eV": 4.56, "resistivity_times_mean_free_path_along_best_axis_1e-16_ohm_m2": 15.6, "resistivity_times_mean_free_path_along_worst_axis_1e-16_ohm_m2": 313}, "ground_state": {"method": "r²SCAN", "program": "dft", "energy_above_hull_meV_per_atom": 7, "magnetic_order": "none"}, "notes_on_the_results": {"notes": ["The plasma frequency is 4.56 eV in the ab plane and 0.49 along c, with a root mean square of 3.73. On their own k-mesh, these sums have 0.28 states per eV and atom at the Fermi level.", "The resistivity times λ is 15.6 × 10⁻¹⁶ Ω m² in the ab plane and 313 along c, with a harmonic mean of 22.9."]}, "run_times": {"this_property": ["r²SCAN single point with band energies, 4 runs (6 atoms, 500 k-points): from 14 s (bands at 76 k-points) to 24 s (bands at 320 k-points) on 4 vCPUs (AMD EPYC), summing to 76 s.", "r²SCAN single point with band energies (6 atoms, 500 k-points, bands at 366 k-points): 7 s on 16 vCPUs (AMD EPYC).", "BoltzTraP2, band interpolation and Boltzmann transport, 3 runs (6 atoms, 4 bands): from 6 s (76 irreducible k-points) to 9 s (366 irreducible k-points) on 4 vCPUs (AMD EPYC), summing to 23 s.", "Together these used 8.5 vCPU-minutes."]}}